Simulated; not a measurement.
{"property": "binding energies and charge levels of a defect pair", "host": "4H-SiC", "formula": "SiC", "space_group": "P6_3mc", "defect": "F on a site of C next to vanadium (V, which isn't a vacancy) on a site of Si", "symbol": "F_C–V_Si", "method": "The defects' values and the gaps are calculated by DFT, and not measured. The main ones are the hybrid HSE06's, with r²SCAN's beside them where those were obtained. The program is the DFT code, a plane-wave PAW code, at 420 eV, with one mean-value k-point in each supercell. In every functional the cell is held at r²SCAN's lattice, and the host's sites and the distances between them are r²SCAN's. At each charge r²SCAN relaxed many starts in the small cell (sites, bonds made or broken, spins and random moves), and the best of those in the main cell. HSE06 then relaxed the best few at the charges that might be stable, with further starts where a carrier might settle on one atom. In the main cell the lowest states' energies add r²SCAN's change from that k-point to a 2×2×2 mesh. Charged cells have Kumagai and Oba's correction (Phys. Rev. B 89, 195205), by our own code, with the static permittivity. Band edges are the perfect crystal's in the same functional, a hybrid's from a coarse mesh plus r²SCAN's change to a fine one, and they aren't shifted to the measured gap. As a check of the size, r²SCAN's lowest structures were relaxed again in the large cell. There is no spin–orbit coupling, dispersion term or vibrational energy. Each run's spin is collinear and fixed. Open shells with no net spin were tried only on dangling bonds in a covalent crystal, or where some moments had turned over by themselves. Holes on separate anions were mostly tried only with parallel spins, so their net spin is undecided.", "known_error": "Against 60 measured levels of pairs, most of them in Si and none a deep one in an oxide, this method's HSE06 missed by 0.09 eV on average and by at most 0.42, so close levels or spins may be in the wrong order, and 14 of the 60 came out metastable or at or beyond a band's edge. Against 18 measured binding energies HSE06 missed by 0.21 eV on average and by at most 0.74, nearly always binding too strongly. Other functionals' values weren't checked against measurements. Levels in wide-gap oxides and nitrides are probably less sure, since they move with the share of exact exchange. The large cell moved about 95% of r²SCAN's levels and bindings by 0.09 eV or less, though it tends to move a layered host's further. Searching 61 defects again, with three times the random moves, found a lower state in HSE06 for 5 of them, by 0.2 to 0.5 eV, and at 7 of 183 stable charges.", "definitions": "The two parts are nearest neighbours of their kinds of site, and an interstitial lies beside its partner or on an atom beside it. A binding energy is the separate parts' energy less the pair's, so it's positive where they attract. At a fixed charge the parts share it in the cheapest way that their counted states allow, which may leave a hole (h⁺) or an electron (e⁻) to the crystal. At a given Fermi level each has its own stable charge, and electrons come and go at that level. A neutral defect is the lowest of its neutral state and its charged ones with their carriers given to the crystal, at the band's edge or self-trapped. Each charge has the lowest sites, shape and spin that were found for it, so a level may join states on unlike sites. Levels are thermodynamic. Stable charges, structures and unlabelled values are HSE06's. A level at or just beyond an edge is of a localised state, and may lie inside the real gap, above all where HSE06's is too narrow. Another functional's values are for the same charges, from its own valence band, and may lie outside its own gap. They're left out where no such state was obtained in it, or its lowest isn't counted. A state isn't counted if a carrier has over 30% of its weight spread on the far half of the atoms, so shallow, hydrogen-like levels are missing, and such a donor or acceptor shows as charged across the gap. Nor is one in which the host breaks down at an extreme charge, by joining its anions with more holes than the parts bring or by further atoms leaving their sites, though most that have a milder charge's shape do count, as do most pairs with v_O at +2. Such states weren't searched in full. A state's energy is its cell's less the perfect cell's, with its electrons exchanged at the valence band's top and no reservoir for its atoms. Its nearest atoms are in Å from its middle. An atom's moment is the spin in its share of the cell, which can be a neighbour's dangling bond's. A small v is a vacancy.", "notes_with_values_in_HSE06_unless_they_name_another_method": ["Some of these results are doubtful; see the notes after them."], "band_gap_eV": {"HSE06": 3.14, "r2SCAN": 2.6}, "binding_energies": {"at_fixed_charge": [{"reaction": "F_C(+3) + V_Si(+1) → F_C–V_Si(+4)", "binding_eV": {"HSE06": -0.2, "r2SCAN": -0.24, "r2SCAN_in_the_large_cell": -0.23}}, {"reaction": "F_C(+3) + V_Si(0) → F_C–V_Si(+3)", "binding_eV": {"HSE06": 0.74, "r2SCAN": 0.73, "r2SCAN_in_the_large_cell": 0.72}}, {"reaction": "F_C(+1) + V_Si(+1) → F_C–V_Si(+2)", "binding_eV": {"HSE06": 1.58, "r2SCAN": 1.02, "r2SCAN_in_the_large_cell": 1.0}}, {"reaction": "F_C(+1) + V_Si(-1) → F_C–V_Si(0)", "binding_eV": {"HSE06": 1.52, "r2SCAN": 1.54, "r2SCAN_in_the_large_cell": 1.55}}, {"reaction": "F_C(0) + V_Si(-1) → F_C–V_Si(-1)", "binding_eV": {"HSE06": 1.85, "r2SCAN": 1.71, "r2SCAN_in_the_large_cell": 1.66}}], "by_fermi_level_in_HSE06": [{"fermi_level": "the valence band's top", "reaction": "F_C(+3) + V_Si(+1) → F_C–V_Si(+4)", "binding_eV": {"HSE06": -0.2}}, {"fermi_level": "mid-gap", "reaction": "F_C(+1) + V_Si(0) + e⁻ → F_C–V_Si(0)", "binding_eV": {"HSE06": 1.13}}, {"fermi_level": "the conduction band's bottom", "reaction": "F_C(-1) + V_Si(-1) → F_C–V_Si(-1) + e⁻", "binding_eV": {"HSE06": 1.73}}], "between_neutral_defects_in_HSE06": {"binding_eV": {"HSE06": 2.42}, "with_their_carriers_in_the_crystal": []}, "further_apart_in_r2SCAN": {"charge": 4, "about": "Some pairings beyond nearest neighbours, on the nearest pair's kinds of site, each relaxed once at its spin, with no search. A negative energy means that it's bound more strongly.", "pairings": [{"sites_apart_Å": 3.15, "energy_above_the_nearest_pair_eV": {"r2SCAN": 0.83}}, {"sites_apart_Å": 3.61, "energy_above_the_nearest_pair_eV": {"r2SCAN": 0.75}}, {"sites_apart_Å": 4.4, "energy_above_the_nearest_pair_eV": {"r2SCAN": 0.61}}]}}, "stable_charges_in_HSE06": [4, 3, 2, 0, -1], "charge_transition_levels": [{"transition": "(+4/+3)", "above_valence_band_eV": {"HSE06": 0.14, "r2SCAN": 0.02, "r2SCAN_in_the_large_cell": 0.04}, "below_conduction_band_in_HSE06_eV": 3.0}, {"transition": "(+3/+2)", "above_valence_band_eV": {"HSE06": 0.3, "r2SCAN": 0.14, "r2SCAN_in_the_large_cell": 0.16}, "below_conduction_band_in_HSE06_eV": 2.84}, {"transition": "(+2/0)", "above_valence_band_eV": {"HSE06": 1.55, "r2SCAN": 1.12, "r2SCAN_in_the_large_cell": 1.1}, "below_conduction_band_in_HSE06_eV": 1.59}, {"transition": "(0/-1)", "above_valence_band_eV": {"HSE06": 2.53, "r2SCAN": 2.23, "r2SCAN_in_the_large_cell": 2.29}, "below_conduction_band_in_HSE06_eV": 0.61}], "levels_of_metastable_charges_between": [{"transition": "(+2/+1)", "above_valence_band_eV": {"HSE06": 1.56, "r2SCAN": 1.05, "r2SCAN_in_the_large_cell": 1.04}, "below_conduction_band_in_HSE06_eV": 1.58}, {"transition": "(+1/0)", "above_valence_band_eV": {"HSE06": 1.54, "r2SCAN": 1.19, "r2SCAN_in_the_large_cell": 1.15}, "below_conduction_band_in_HSE06_eV": 1.6}], "levels_at_or_just_beyond_an_edge_in_HSE06": [{"transition": "(-1/-2)", "above_valence_band_eV": {"HSE06": 3.14, "r2SCAN": 2.72, "r2SCAN_in_the_large_cell": 2.7}, "below_conduction_band_in_HSE06_eV": 0.0}], "parts_alone": {"F_C": {"stable_charges_in_HSE06": [3, 1, 0, -1], "charge_transition_levels": [{"transition": "(+3/+1)", "above_valence_band_eV": {"HSE06": 1.11, "r2SCAN": 0.71, "r2SCAN_in_the_large_cell": 0.71}, "below_conduction_band_in_HSE06_eV": 2.03}, {"transition": "(+1/0)", "above_valence_band_eV": {"HSE06": 2.86, "r2SCAN": 2.4, "r2SCAN_in_the_large_cell": 2.4}, "below_conduction_band_in_HSE06_eV": 0.28}, {"transition": "(0/-1)", "above_valence_band_eV": {"HSE06": 3.02, "r2SCAN": 2.59, "r2SCAN_in_the_large_cell": 2.54}, "below_conduction_band_in_HSE06_eV": 0.12}], "levels_of_metastable_charges_between": [{"transition": "(+3/+2)", "above_valence_band_eV": {"HSE06": 1.21, "r2SCAN": 0.76, "r2SCAN_in_the_large_cell": 0.75}, "below_conduction_band_in_HSE06_eV": 1.93}, {"transition": "(+2/+1)", "above_valence_band_eV": {"HSE06": 1.01, "r2SCAN": 0.67, "r2SCAN_in_the_large_cell": 0.67}, "below_conduction_band_in_HSE06_eV": 2.13}]}, "V_Si": {"stable_charges_in_HSE06": [1, 0, -1], "charge_transition_levels": [{"transition": "(+1/0)", "above_valence_band_eV": {"HSE06": 1.08, "r2SCAN": 0.99, "r2SCAN_in_the_large_cell": 0.99}, "below_conduction_band_in_HSE06_eV": 2.06}, {"transition": "(0/-1)", "above_valence_band_eV": {"HSE06": 1.96, "r2SCAN": 1.76, "r2SCAN_in_the_large_cell": 1.76}, "below_conduction_band_in_HSE06_eV": 1.18}]}}, "states": [{"method": "HSE06, with r²SCAN's change to the finer mesh in its energy", "charge": 4, "stable_for_fermi_levels_eV": [0.0, 0.14], "net_spin_μB": 0, "structure": "One F lies on a 4-fold site of C, with 3 Si at 1.83 to 2.28 Å. One V lies 0.96 Å from a 4-fold site of Si, with 4 C at 1.87 to 2.03 Å and 3 Si at 2.51 to 2.52 Å. Those two atoms are 3.02 Å apart.", "energy_eV": {"HSE06": -2830.63}, "of_which_Kumagai_Oba_correction_eV": 2.644, "nearest_atoms": ["F -0.09 0.03 1.51", "V 0.09 -0.03 -1.51", "Si -1.59 0.93 2.04", "C 1.68 -0.95 -1.20", "C 0.09 1.82 -1.20", "C -1.51 -0.95 -1.20", "C 0.09 -0.03 -3.54", "Si 0.08 -2.07 2.07", "Si 1.88 1.01 2.08", "Si 0.09 1.89 -3.14", "Si 1.75 -0.99 -3.14", "Si -1.57 -0.99 -3.13"]}, {"method": "HSE06, with r²SCAN's change to the finer mesh in its energy", "charge": 3, "stable_for_fermi_levels_eV": [0.14, 0.3], "net_spin_μB": 1, "structure": "One F lies on a 4-fold site of C, with 3 Si at 1.82 to 2.29 Å. One V lies 0.81 Å from a 4-fold site of Si, with 4 C at 1.88 to 2.18 Å and 3 Si at 2.55 to 2.61 Å. Those two atoms are 2.82 Å apart. Its largest moments, in μB, are 0.96 on V.", "energy_eV": {"HSE06": -2830.49}, "of_which_Kumagai_Oba_correction_eV": 1.53, "nearest_atoms": ["F -0.06 0.04 1.41", "V 0.06 -0.04 -1.41", "Si -1.55 0.91 1.97", "C -1.54 -1.02 -1.25", "C 0.13 1.86 -1.26", "C 1.77 -1.00 -1.27", "C 0.13 -0.05 -3.58", "Si 0.12 -2.13 2.02", "Si 1.93 1.00 2.02", "Si -1.52 -1.00 -3.17", "Si 0.13 1.85 -3.15", "Si 1.77 -1.00 -3.14"], "next_state_found": {"method": "HSE06, with r²SCAN's change to the finer mesh in its energy", "higher_by_eV": {"HSE06": 0.11}, "net_spin_μB": 1, "structure": "One F lies on a 4-fold site of C, with 3 Si at 1.89 to 2.39 Å and 1 V at 2.01 Å. One V lies on a 4-fold site of Si, with 3 C at 1.90 to 2.01 Å and 1 F at 2.01 Å. Those two atoms are 2.01 Å apart. Its largest moments, in μB, are 1.03 on V."}}, {"method": "HSE06, with r²SCAN's change to the finer mesh in its energy", "charge": 2, "stable_for_fermi_levels_eV": [0.3, 1.55], "net_spin_μB": 2, "structure": "One F lies on a 4-fold site of C, with 3 Si at 1.86 to 2.36 Å and 1 V at 2.06 Å. One V lies on a 4-fold site of Si, with 3 C at 1.99 to 2.02 Å and 1 F at 2.06 Å. Those two atoms are 2.06 Å apart. Its largest moments, in μB, are 1.88 on V.", "energy_eV": {"HSE06": -2830.188}, "of_which_Kumagai_Oba_correction_eV": 0.752, "nearest_atoms": ["F -0.09 0.99 -0.25", "V 0.09 -0.99 0.25", "Si -1.65 1.79 0.39", "C 1.73 -1.94 -0.35", "C -1.55 -1.95 -0.35", "C 0.09 -0.99 2.27", "Si 1.93 1.85 0.44", "Si 0.08 0.79 -2.59"], "next_state_found": {"method": "HSE06, with r²SCAN's change to the finer mesh in its energy", "higher_by_eV": {"HSE06": 0.04}, "net_spin_μB": 2, "structure": "One F lies 0.30 Å from a 4-fold site of C, with 2 Si at 1.83 to 2.29 Å and 1 V at 2.05 Å. One V lies on a 4-fold site of Si, with 3 C at 1.99 to 2.01 Å and 1 F at 2.05 Å. Those two atoms are 2.05 Å apart. Its largest moments, in μB, are 1.88 on V."}}, {"method": "HSE06, with r²SCAN's change to the finer mesh in its energy", "charge": 1, "stable_for_fermi_levels_eV": null, "net_spin_μB": 1, "structure": "One V lies on a 4-fold site of Si, with 3 C at 1.98 to 2.04 Å and 1 F at 2.07 Å. One F lies 0.62 Å from a 4-fold site of C, with 2 Si at 1.85 to 1.94 Å and 1 V at 2.07 Å. Those two atoms are 2.07 Å apart. Its largest moments, in μB, are 1.78 on V and -0.42 on Si. With opposed moments it may be a broken-symmetry stand-in, in which case the true spin state and the gaps to other spins may differ.", "energy_eV": {"HSE06": -2828.627}, "of_which_Kumagai_Oba_correction_eV": 0.219}, {"method": "HSE06, with r²SCAN's change to the finer mesh in its energy", "charge": 0, "stable_for_fermi_levels_eV": [1.55, 2.53], "net_spin_μB": 2, "structure": "One F lies 0.85 Å from a 4-fold site of C, with 1 Si at 1.65 Å and 1 V at 1.95 Å. One V lies on a 4-fold site of Si, with 1 F at 1.95 Å and 3 C at 1.99 to 2.01 Å. Those two atoms are 1.95 Å apart. Its largest moments, in μB, are 1.84 on V.", "energy_eV": {"HSE06": -2827.09}, "of_which_Kumagai_Oba_correction_eV": 0, "nearest_atoms": ["F 0.58 -0.33 -0.70", "V -0.58 0.33 0.70", "Si 0.90 -0.52 -2.31", "C -0.55 0.32 2.69", "C -0.59 2.20 -0.03", "C -2.21 -0.59 -0.03", "Si 1.10 -2.28 0.79", "Si 2.54 0.19 0.79", "C -0.63 -1.46 -2.61", "C 0.95 1.28 -2.61"], "next_state_found": {"method": "HSE06, with r²SCAN's change to the finer mesh in its energy", "higher_by_eV": {"HSE06": 0.14}, "net_spin_μB": 2, "structure": "One F lies 0.79 Å from a 4-fold site of C, with 1 Si at 1.63 Å and 1 V at 1.95 Å. One V lies on a 4-fold site of Si, with 1 F at 1.95 Å and 3 C at 1.99 to 2.03 Å. Those two atoms are 1.95 Å apart. Its largest moments, in μB, are 1.83 on V."}}, {"method": "HSE06, with r²SCAN's change to the finer mesh in its energy", "charge": -1, "stable_for_fermi_levels_eV": [2.53, 3.14], "net_spin_μB": 3, "structure": "One F lies 0.83 Å from a 4-fold site of C, with 1 Si at 1.61 Å and 1 V at 1.98 Å. One V lies 0.33 Å from a 4-fold site of Si, with 1 F at 1.98 Å and 3 C at 2.04 to 2.13 Å. Those two atoms are 1.98 Å apart. Its largest moments, in μB, are 2.21 on V, 0.14 on Si and 0.14 on Si.", "energy_eV": {"HSE06": -2824.561}, "of_which_Kumagai_Oba_correction_eV": 0.106, "nearest_atoms": ["F 0.58 -0.32 -0.74", "V -0.58 0.32 0.74", "Si 0.65 -0.38 -2.35", "C -0.82 0.46 2.75", "C -2.43 -0.45 0.04", "C -0.83 2.32 0.04", "Si 2.19 0.49 0.88", "Si 0.66 -2.15 0.88", "C 0.67 1.44 -2.56", "C -0.91 -1.31 -2.56", "C 2.23 -1.30 -2.53"], "next_state_found": {"method": "HSE06, with r²SCAN's change to the finer mesh in its energy", "higher_by_eV": {"HSE06": 0.14}, "net_spin_μB": 3, "structure": "One F lies 0.92 Å from a 4-fold site of C, with 1 Si at 1.61 Å and 1 V at 1.97 Å. One V lies 0.31 Å from a 4-fold site of Si, with 1 F at 1.97 Å and 3 C at 2.04 to 2.15 Å. Those two atoms are 1.97 Å apart. Its largest moments, in μB, are 2.22 on V and 0.17 on Si."}}, {"method": "HSE06, with r²SCAN's change to the finer mesh in its energy", "charge": -2, "stable_for_fermi_levels_eV": null, "net_spin_μB": 2, "structure": "One F lies 0.87 Å from a 4-fold site of C, with 1 Si at 1.59 Å and 1 V at 1.99 Å. One V lies 0.43 Å from a 4-fold site of Si, with 1 F at 1.99 Å, 3 C at 2.06 to 2.18 Å and 2 Si at 2.61 Å. Those two atoms are 1.99 Å apart. Its largest moments, in μB, are 1.88 on V.", "energy_eV": {"HSE06": -2821.422}, "of_which_Kumagai_Oba_correction_eV": 0.537}, {"method": "HSE06, with r²SCAN's change to the finer mesh in its energy", "charge": -3, "stable_for_fermi_levels_eV": null, "net_spin_μB": 3, "structure": "One F lies 0.89 Å from a 4-fold site of C, with 1 Si at 1.58 Å and 1 V at 2.02 Å. One V lies 0.47 Å from a 4-fold site of Si, with 1 F at 2.02 Å, 3 C at 2.12 to 2.23 Å and 2 Si at 2.57 to 2.58 Å. Those two atoms are 2.02 Å apart. Its largest moments, in μB, are 2.44 on V.", "energy_eV": {"HSE06": -2817.502}, "of_which_Kumagai_Oba_correction_eV": 1.312}], "search": {"charges_tried": [-4, -3, -2, -1, 0, 1, 2, 3, 4, 5, 6], "r2SCAN_relaxations_in_the_small_cell": 621, "r2SCAN_relaxations_in_the_main_cell": 98, "HSE06_relaxations": 41}, "host_crystal": {"lattice": "relaxed in r²SCAN", "primitive_cell_Å": ["3.0775 0.0000 0.0000", "-1.5388 2.6652 0.0000", "0.0000 0.0000 10.0765"], "atoms_Å": ["Si 0.0000 0.0000 10.0762", "Si 0.0000 0.0000 5.0380", "Si 0.0000 1.7768 2.5194", "Si 1.5388 0.8884 7.5577", "C 0.0000 0.0000 1.8885", "C 0.0000 0.0000 6.9268", "C 0.0000 1.7768 4.4143", "C 1.5388 0.8884 9.4526"], "static_permittivity_in_r2SCAN_xx_yy_zz": [9.7, 9.7, 10.4], "supercells": {"small": {"atoms": 96, "nearest_image_Å": 10.7}, "main": {"atoms": 160, "nearest_image_Å": 12.3, "matrix": [[0, 4, 0], [2, -1, -1], [-5, -2, 0]], "k_point": [0.188, 0.145, 0.25]}, "large": {"atoms": 320, "nearest_image_Å": 15.9}}}, "notes_on_the_results": {"notes_with_values_in_HSE06_unless_they_name_another_method": ["F_C–V_Si(+4) has a charge correction of 2.6 eV, so its energy is less sure."]}, "run_times": ["search of many r²SCAN relaxations, four at a time, in the small cell, 16 runs (96 atoms): 704 to 2,479 s each on 16 vCPUs (AMD EPYC).", "r²SCAN relaxation, in the main cell, 102 runs: 28 to 241 s each on 8 vCPUs (AMD EPYC, Intel Xeon).", "HSE06 band edges, in the primitive cell (8 atoms): 8 s on 32 vCPUs (AMD EPYC).", "r²SCAN band edges, in the primitive cell, 2 runs (8 atoms): 6 to 10 s each on 32 vCPUs (AMD EPYC).", "HSE06 relaxation, in the main cell, 42 runs: 5 to 20 s each on one H100.", "r²SCAN single point, in the main cell on 2×2×2 k-points, 51 runs: 30 to 133 s each on 16 vCPUs (AMD EPYC, Intel Xeon).", "r²SCAN single point, in the main cell, 20 runs: 22 to 72 s each on 8 vCPUs (AMD EPYC, Intel Xeon).", "r²SCAN relaxation, in the large cell: 31 s on 32 vCPUs (AMD EPYC).", "r²SCAN relaxation, in the large cell, 7 runs: 5 to 10 s each on one H100."]}